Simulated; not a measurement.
{"formula": "Y2Fe2Al", "space_group": "Immm", "property": "magnetic ground state among collinear orders", "method": {"name": "r²SCAN", "program": "dft", "known_error": "On metals of V to Ni other than oxides and halides in our tests, it told rightly whether a magnet has a net moment or is an antiferromagnet in 82 of 96, made strong magnets' net moments 14% too large on average, and gave moments to 13 of 22 that have no magnetic order. Its competing phases and elements may have used any of our builds. Put on one zero, their energies agreed within 0.13 meV per atom in nine of ten, but about one magnetic run in fifty ended in another state."}, "notes": ["The moments are spins alone, and a site's is that within a sphere whose radius is about 0.4 of its atom's shortest bond.", "r²SCAN puts the magnetic metals Cr, Fe and Co too low in energy beside many of their compounds, so one that has been made can seem unstable, most of all where that element is among its competing phases.", "Plain r²SCAN's moments in the antiferromagnetic metals that we tested were about right where the measured ones are large, but 1 to 2 μB too high where those are about 2 μB or less. Plain r²SCAN also gives moments, small or large, to many metals that have no magnetic order."], "caution": "Some of these results are doubtful; see the notes after them.", "values": {"magnetic_order": "antiferromagnetic", "kind_of_order_is_decided_in_this_method": true, "net_moment_μB_per_formula_unit": 0.0, "site_moments_μB": {"Y": [0.13, -0.13], "Fe": [2.46, -2.46], "Al": [0.09, -0.09]}, "list_of_orders": [{"order": "the ground state's order (spins opposed in none of the Fe–Fe pairs at 2.44 Å, none at 2.89 Å, none at 4.23 Å, none at 4.88 Å and all at 4.93 Å)", "energy_meV_per_magnetic_atom": -41}, {"order": "spins opposed in none of the Fe–Fe pairs at 2.44 Å, all at 2.89 Å, all at 4.23 Å, all at 4.88 Å and half at 4.93 Å", "energy_meV_per_magnetic_atom": -36}, {"order": "spins opposed in none of the Fe–Fe pairs at 2.44 Å, all at 2.89 Å, none at 4.23 Å, none at 4.88 Å and half at 4.93 Å", "energy_meV_per_magnetic_atom": -13.5}, {"order": "parallel spins", "energy_meV_per_magnetic_atom": 0}, {"order": "spins opposed in all of the Fe–Fe pairs at 2.44 Å, none at 2.89 Å, none at 4.23 Å, all at 4.88 Å and half at 4.93 Å", "energy_meV_per_magnetic_atom": 27}]}, "structure": {"cell": {"a": 4.292, "b": 5.339, "c": 8.747}, "sites": [["Y", "4i", 0, 0, 0.3038], ["Fe", "4g", 0, 0.2666, 0], ["Al", "2b", 0, 0.5, 0.5]], "relaxed_in": "r²SCAN", "starting_structure": "a calculated one from the Alexandria database"}, "ground_state": {"method": "r²SCAN", "program": "dft", "energy_above_hull_meV_per_atom": 109}, "notes_on_the_results": {"notes": ["By their coarse meshes of k-points, the list's energies can be several meV off.", "Spins are parallel out to 4.29 Å, and opposed in all of the Fe–Fe pairs at 4.87 Å and in none at 4.96 Å. The spins form alternating (001) layers, 4.4 Å apart.", "This is the lowest state found from 11 collinear starts. The list's distances and energies, per Fe, are from rougher runs with fewer k-points, on the structure relaxed from parallel spins. With the two compared states relaxed and with the full k-points, this state lies 52 meV per Fe below parallel spins. The list leaves out further states, from +0.8 up."]}}